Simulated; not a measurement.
{"formula": "TiNb4S8", "space_group": "P6_3/mmc", "property": "orbital make-up of the electronic states", "method": {"name": "r²SCAN, with Löwdin's projections of the states", "program": "our DFT code", "known_error": "In our tests on 61 crystals, our DFT code and VASP agreed within 0.05 eV on a centre and 1 point on a share nine times in ten, but another choice of orbitals often changes a share by 10 to 60% of itself, and typically moves a centre by 0.1 eV, or by 0.3 for an early metal's d and 0.7 for a metal's p."}, "notes": ["Our DFT code projects the states on free atoms' orbitals, made orthogonal by Löwdin's method, and our own script averages over energy, so counts and shares are approximate.", "A shell's centre is the mean energy of the middle 80% of its filled states, over all its element's atoms, and its marks are the means around their 10% and 90% points. Its count includes its share of the bonds, so a formally empty shell has one too.", "Energies are from the Fermi level, and states are counted down to −17 eV. A shell may have gaps between its marks, so its centre is a mean and needn't be a level. Weight in a distant band can pull a mark far out, and the centre too.", "Densities of states are of both spins, and are converged to about 5%, except beside narrow peaks and in dips. Those at the Fermi level are averaged over about 0.1 eV, so beside a steep edge they take in its tail.", "The rest of the states lies in shells that aren't named, such as most elements' outer s, or in no orbital, as between the atoms. Most metals' empty p shells aren't projected on, so their neighbours' counts and shares take in part of that weight.", "The remaining notes are on the crystal's structure and ground state.", "Without a U, r²SCAN can turn an insulating sulfide or selenide with moments into a metal, as r²SCAN did GaV₄S₈ in our tests, though most such metals had no gap in HSE06 either."], "caution": "The crystal's structure or ground state is in some doubt; see the notes after the results.", "structure": {"cell": {"a": 6.681, "c": 12.318}, "sites": [["Ti", "2a", 0, 0, 0], ["Nb", "2b", 0, 0, 0.25], ["Nb", "6h", 0.4946, 0.9892, 0.25], ["S", "4f", "1/3", "2/3", 0.1214], ["S", "12k", 0.1666, 0.3332, 0.6224]], "relaxed_in": "r²SCAN", "starting_structure": "a calculated one from the Materials Project"}, "values": {"filled_shells": {"Ti 3d": {"electrons_per_atom": 2.7, "centre_eV": -3.4, "lower_mark_eV": null, "upper_mark_eV": -0.4}, "Nb 4d": {"electrons_per_atom": 4.2, "centre_eV": null, "lower_mark_eV": null, "upper_mark_eV": -0.6}, "S 3p": {"electrons_per_atom": 4.4, "centre_eV": -4.04, "lower_mark_eV": -6.0, "upper_mark_eV": -2.2}}, "states_at_the_fermi_level_per_eV_per_atom": 0.22, "mean_states_per_eV_per_atom_in_ranges_from_the_fermi_level": {"−1.5 to 0 eV": 0.41, "−0.3 to 0 eV": 0.26, "0 to 0.3 eV": 0.45, "0 to 1.5 eV": 0.38}, "shares_at_the_fermi_level_percent": {"Ti 3d": 54, "Nb 4d": 29, "S 3p": 13, "the rest": 4}, "states_at_the_fermi_level_per_eV_per_atom_of_its_element": {"Ti 3d": 1.56, "Nb 4d": 0.21, "S 3p": 0.047}}, "ground_state": {"method": "r²SCAN", "program": "our DFT code", "energy_above_hull_meV_per_atom": 0, "magnetic_order": "ferromagnetic"}, "notes_on_the_results": {"notes": ["Part of Nb 4d lies far down, among the s bands, which pull its lower mark down to −9.2 eV, and can pull its centre too, which comes out at −3.21 eV, so neither is given as a value.", "Part of Ti 3d lies far down, among the s bands, which pull its lower mark down to −8.1 eV, so that isn't given as a value.", "Within 1.5 eV of the Fermi level the density of states, per eV and atom and averaged over about 0.1 eV, is highest (0.84) at −0.90 eV. It stays above half of that from −1.13 to −0.53 eV. Within 1.5 eV of the Fermi level it is lowest (0.086) at the lower end of that range.", "The remaining notes are on the crystal's structure and ground state.", "DFT often gives a metal weak moments that the real one lacks, so this one's may not be real."]}, "run_times": {"this_property": ["Our DFT code, r²SCAN single point with density of states (52 atoms, 54 k-points, 360-point k-mesh for the density of states, spin-polarised): 8.8 min on 16 vCPUs (AMD EPYC)."]}}